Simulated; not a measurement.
{"formula": "SrBiO2(NO3)", "space_group": "Cm", "property": "Pockels effect", "method": {"name": "r²SCAN perturbation theory for χ⁽²⁾, the Raman tensors, the Born charges and the vibrations at Γ, in a clamped cell at 0 K and at low optical frequency", "program": "The DFT code, with our own scripts for combining those by Veithen, Gonze and Ghosez's formula", "known_error": "The error of these figures isn't known, since our tests against measurement counted no such run."}, "notes": ["Where a cation has a lone pair, as Pb, Bi and Sn can, r²SCAN can greatly overstate the polar distortion, as it did in PbTiO₃ and Sn₂P₂S₆.", "The values leave out spin–orbit coupling."], "caution": "Some of these results are doubtful; see the notes after them.", "structure": {"cell": {"a": 5.688, "b": 14.469, "c": 5.83, "beta": 89.49}, "sites": [["Sr", "4b", 0, 0.1569, 0], ["Bi", "4b", -0.0013, 0.3187, 0.5029], ["N", "2a", 0.4791, 0, 0.9708], ["N", "2a", 0.9818, 0, 0.4744], ["O", "2a", 0.2828, 0, 0.8747], ["O", "2a", 1.0501, 0, 0.2674], ["O", "4b", 0.075, 0.4246, 1.0183], ["O", "4b", 0.2474, 0.2484, 0.2722], ["O", "4b", 0.2476, 0.2493, 0.7328], ["O", "4b", 0.4477, 0.4249, 0.5736]], "relaxed_in": "r²SCAN", "starting_structure": "a calculated one from the Materials Project"}, "values": {"largest_r_pm_per_V": null, "largest_n3r_pm_per_V": null, "largest_n3r_over_the_permittivity_along_the_field_pm_per_V": null}, "ground_state": {"method": "r²SCAN", "program": "dft", "energy_above_hull_meV_per_atom": 0, "magnetic_order": "none"}, "notes_on_the_results": {"notes": ["This run failed a check, so its figures are only in these notes, as calculated, and aren't given as values. The polar vibrations' springs are so weak, above all that of the one at 66 cm⁻¹, that an error of 0.06 eV/Å² in the force constants could change the result by more than a quarter. That vibration's kinetic energy is 89% O.", "The electrons' response keeps r²SCAN's own gap, which is about 2.4 eV on its k-mesh, though a mesh can miss the band edges. The cell is clamped, as above its acoustic resonances, so the part that a piezoelectric strain adds is left out.", "r in pm/V, with its electrons' and its ions' parts in brackets, and x, y and z along a, b and c: r₂₁ = −1.94 (+0.82, −2.77), r₄₂ = −1.17 (−0.90, −0.27), r₃₃ = +0.93 (−0.22, +1.15), r₂₃ = −0.66 (−0.84, +0.18), r₆₂ = +0.60 (+0.76, −0.16), r₁₃ = −0.39 (−0.09, −0.29), and the other independent entries are smaller.", "The largest coefficient for any polarisation of the light and direction of the field is 2.05 pm/V, for light polarised along b and a field at θ = 71° from z and φ = 0° from x. The clamped permittivity along that field is 12.5.", "Of that coefficient, taken as positive, the electrons give −0.51 pm/V and the ions +2.56. The ions' largest parts come from the vibrations at 78 cm⁻¹ (+1.35 pm/V, with its kinetic energy 54% on O, 28% on Bi and 12% on N), 122 cm⁻¹ (+0.57 pm/V, with 51% on O, 36% on Sr and 10% on N) and 129 cm⁻¹ (+0.34 pm/V, with 91% on O). An assumed error of 0.06 eV/Å² in the force constants could change the largest r by about 0.23 pm/V.", "The electrons' refractive index n at low frequency is 1.789 for light polarised at θ = 2° from z and φ = 180° from x; 1.844 along b; 1.924 at θ = 88° from z and φ = 0° from x (x lies along a, and z is normal to a and b). A field E changes the refractive index n by −n³rE/2.", "The product n³r reaches 12.9 pm/V, for about the same light and field as r.", "The ratio of n³r to the clamped permittivity along the field reaches 1.29 pm/V, for light polarised at θ = 64° from z and φ = 115° from x, and a field at θ = 77° from z and φ = 67° from x. There n is 1.842, the clamped permittivity is 8.18, and r is 1.69 pm/V, of which the electrons give +0.86 pm/V and the ions +0.83. The ions' largest parts come from the vibrations at 66 cm⁻¹ (+1.51 pm/V, with its kinetic energy 89% on O) and 104 cm⁻¹ (−1.01 pm/V, with 69% on O and 14% on Sr). An assumed error of 0.06 eV/Å² in the force constants could change the r in the largest n³r over the permittivity by about 0.59 pm/V.", "The remaining notes are on the crystal's structure and ground state.", "The crystal's relaxation moved far from the starting structure.", "Learned potentials relaxed some other structures of this formula and put them higher, and DFT didn't calculate them, so one may still be lower.", "Without spin–orbit coupling, a wide gap in r²SCAN of an oxide of Bi is typically within about 10% of the measured edge of absorption."]}, "run_times": {"this_property": ["r²SCAN DFPT Raman tensors and χ⁽²⁾ with their ground state (16 atoms, 4×4×4 k-mesh, further k-points of its own for the field's response): 86 s on 16 vCPUs (AMD EPYC).", "r²SCAN DFPT Γ-point phonons, permittivity and Born charges with their ground state (16 atoms, 72 k-points, further k-points of its own for the field's response): 69 s on 16 vCPUs (AMD EPYC).", "Together these used 41 vCPU-minutes."]}}